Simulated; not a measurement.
{"property": "XPS core-level shifts at a defect", "host": "α-Al₂O₃", "formula": "Al2O3", "space_group": "R-3c", "defect": "Ga on a site of Al next to Y on a site of Al", "symbol": "Ga_Al–Y_Al(0)", "charge": 0, "series": ["Core-level shifts of Ga in α-Al₂O₃", "Core-level shifts of Y in α-Al₂O₃", "Core-level shifts of the host's atoms around a guest on a site of Al next to Y on a site of Al in α-Al₂O₃"], "method": "Every value is calculated by DFT, and not measured, in the plane-wave PAW program VASP 6.6.1. The cell has 190 sites, on a lattice from r²SCAN in our DFT code, with one mean-value k-point, a cutoff of 410 eV, a finer grid for the density than usual and the PAW files Al_GW, Ga_d_GW, O and Y_sv. The start is the lowest state of this charge in an earlier search of many sites, shapes and spins, in r²SCAN and HSE06. Its relaxation is in the meta-GGA r²SCAN, as a closed shell. That state's bonds, charges and core levels are used to choose at most three atoms, within 5.5 Å of the defect. On that structure, r²SCAN, the screened hybrid HSE06 and the GGA PBEsol give each one's binding energy as the difference of two total energies (ΔSCF), without and with a whole core hole. Its electron leaves the cell, the valence electrons relax, and the atoms and the other core electrons are held. The hole has no spin, and there is no spin–orbit coupling. Such an energy holds a constant of the PAW file, so only its shift is given, from a reference in the same supercell. Our own code aligns each cell with the perfect one by its far atoms' core levels, and takes out the potential of a charged defect's images, as Kumagai and Oba's point charges (Phys. Rev. B 89, 195205) in the crystal's calculated static permittivity. Bader charges are from critic2, with the smooth valence density summed in the whole density's basins, so they can differ from all-electron ones. The warm-ups start from neutral atoms' density, which in a charged cell draws a harmless warning from VASP's mixer (BRMIX).", "definitions": "A positive shift is to a higher binding energy. It's that between two peaks of one sample, with one Fermi level, in the limit of few defects. A defect that moves the Fermi level also moves all the peaks together, which isn't counted. A charged defect's own potential is counted, with no screening by free carriers or by a nearby defect of the other sign. The initial-state part is from the Kohn–Sham core level in the ground state, and the screening part is the rest, which is negative where the electrons screen the hole better than at the reference. The final state is the one that an SCF with a closed shell reached, and there are no satellites, widths or intensities. Few atoms lie beside a dilute defect, so a shift doesn't show that its peak could be seen. A small v is a vacancy.", "lab_check": "This method missed its lab check, whose mark was a mean miss of 25%. On 36 shifts of a host's atom with one or two known bonds changed, r²SCAN's mean miss was 0.63 eV, or 56% of the measured shifts' mean size (59% in HSE06 and 52% in PBEsol). Of the 34 that were measured at 0.3 eV or more, it gave 33 the right sign and 1 almost no shift, but it gave the smaller shift of Si–H in silicon the wrong sign. All are lines of O, C, Si, Ge or As, so no metal's line was checked, and none was measured at a lone defect in a bulk crystal. They are of the same bond at a surface, at an interface or in a film, where its strain, screening and charge differ. Our shift was too large in 13 of the 14 where our defect was charged (mostly O–H), and too small in 15 of the 22 where it was neutral. On 6 shifts between two forms of a guest, mostly in heavily doped or implanted samples, r²SCAN's mean miss was 2.55 eV (89%), with every sign right. Most of that miss is from two shifts in SiO₂ between forms of opposite charge, which it made about 2.5 times too large.", "known_error": "In our tests in r²SCAN, a cell about twice as large moved 35 shifts at 16 charged defects by a mean 0.02 eV (1.5% of their mean size) and at most 0.08, and 12 shifts at 6 neutral ones by a mean 0.04 eV (6%) and at most 0.15, at a deep defect in silicon. A cutoff of 600 eV with harder PAW files for the light elements moved 20 shifts by a mean 0.01 eV (0.7%). Like atoms' core levels in the perfect cells differ by up to 0.04 eV, and mostly by under 0.01, so a shift of under 0.1 eV means little. Searching 61 defects again, with three times the random moves, found a lower state at 7 of their 183 stable charges (4%).", "lines": [{"line": "Ga 2p", "atom": "Ga1", "which": "the defect's own Ga", "neighbours_in_r²SCAN": "6 O at 1.92 to 2.04 Å", "Bader_charge_in_r²SCAN_e": 1.98, "against": "the line of Ga_Al(0) in the same crystal", "shift_eV": {"r²SCAN": -0.16, "HSE06": -0.15, "PBEsol": -0.16}, "agreement_between_methods": "The three methods agree on the sign. They span 0.01 eV, or 6% of their mean size.", "parts_in_r²SCAN_eV": {"initial_state": -0.15, "screening": -0.01}, "alignment_and_images_included_in_r²SCAN_eV": 0.02, "reference_sites_in_r²SCAN": [{"neighbours": "6 O at 1.90 to 2.05 Å", "Bader_charge_e": 1.98}]}, {"line": "Y 3d", "atom": "Y2", "which": "the defect's own Y", "neighbours_in_r²SCAN": "6 O at 2.07 to 2.28 Å", "Bader_charge_in_r²SCAN_e": 2.18, "against": "the line of Y_Al(0) in the same crystal", "shift_eV": {"r²SCAN": -0.01, "HSE06": -0.01, "PBEsol": -0.01}, "agreement_between_methods": "The three methods agree that it's within 0.1 eV of zero. They span 0.00 eV.", "parts_in_r²SCAN_eV": {"initial_state": -0.02, "screening": 0.01}, "alignment_and_images_included_in_r²SCAN_eV": 0.0, "reference_sites_in_r²SCAN": [{"neighbours": "6 O at 2.06 to 2.29 Å", "Bader_charge_e": 2.18}]}, {"line": "O 1s", "atom": "O6", "which": "the O whose bonds the defect changes most, or one of several such, which is on or near a site of its own, 2.0 Å from the nearest part of the defect", "neighbours_in_r²SCAN": "2 Al at 1.83 to 1.85 Å, 1 Ga at 2.04 Å and 1 Y at 2.28 Å", "Bader_charge_in_r²SCAN_e": -1.56, "against": "the line of O in the perfect crystal", "shift_eV": {"r²SCAN": -0.51, "HSE06": -0.49, "PBEsol": -0.5}, "agreement_between_methods": "The three methods agree on the sign. They span 0.02 eV, or 4% of their mean size.", "parts_in_r²SCAN_eV": {"initial_state": -0.23, "screening": -0.28}, "alignment_and_images_included_in_r²SCAN_eV": 0.03, "reference_sites_in_r²SCAN": [{"neighbours": "4 Al at 1.86 to 1.97 Å", "Bader_charge_e": -1.68}]}], "structure_in_r²SCAN": {"shape": "One Ga lies on a 6-fold site of Al, with 6 O at 1.92 to 2.04 Å. One Y lies 0.30 Å from a 6-fold site of Al, with 6 O at 2.07 to 2.28 Å. Those two atoms are 2.96 Å apart.", "largest_force_eV_per_Å": 0.02, "nearest_and_most_shifted_atoms": {"columns": "atom, x, y and z (Å from the defect's middle), Bader charge (e), and initial-state shift (eV; Al 2p, Ga 2p, O 1s and Y 3d) from its own site in the perfect crystal, or for one of the defect's own atoms from its reference", "rows": ["Ga1 0.000 0.000 1.479 +1.98 -0.15", "Y2 0.000 0.000 -1.479 +2.18 -0.02", "O3 -0.963 -1.424 2.332 -1.58 +0.12", "O4 1.714 -0.121 2.332 -1.58 +0.12", "O5 -0.751 1.545 2.332 -1.58 +0.12", "O6 -1.571 0.036 0.179 -1.56 -0.23", "O7 0.756 -1.378 0.179 -1.56 -0.23", "O8 0.816 1.344 0.179 -1.56 -0.23", "O9 -1.089 1.658 -2.061 -1.61 -0.30", "O10 1.980 0.115 -2.061 -1.61 -0.30", "O11 -0.891 -1.772 -2.061 -1.61 -0.30", "Al12 -2.406 -1.378 0.992 +2.52 -0.07", "Al13 2.397 -1.395 0.992 +2.52 -0.07", "Al14 0.010 2.774 0.993 +2.52 -0.07", "Al15 2.460 1.401 -0.677 +2.52 -0.03", "Al16 -0.017 -2.830 -0.677 +2.52 -0.03", "O17 -0.724 -4.116 -2.003 -1.68 -0.20", "O18 3.928 1.431 -2.003 -1.68 -0.20"]}, "references": {"Ga_Al(0)": "One Ga lies on a 6-fold site of Al, with 6 O at 1.90 to 2.05 Å.", "Y_Al(0)": "One Y lies 0.32 Å from a 6-fold site of Al, with 6 O at 2.06 to 2.29 Å."}, "primitive_cell_Å": ["-4.7596 0.0000 0.0000", "2.3798 -4.1219 0.0000", "-2.3798 1.3740 4.3321"], "supercell_matrix": [[-2, -3, -1], [0, 2, -1], [3, 0, -1]], "nearest_image_Å": 12.7}, "run_times": ["r²SCAN relaxation in VASP, with core levels and a triplet's single point, 3 runs (190 atoms): 518 to 732 s each on 16 vCPUs (AMD EPYC, Intel Xeon).", "r²SCAN relaxation of the perfect cell in VASP, with core levels (190 atoms): 185 s on 16 vCPUs (Intel Xeon).", "r²SCAN single point in VASP, and its Bader charges in critic2, 4 runs (190 atoms): 383 to 488 s each on 16 vCPUs (AMD EPYC).", "r²SCAN single points without a core hole and with each, in VASP, from a semilocal warm-up, 4 runs (190 atoms): 357 to 1,331 s each on 16 vCPUs (AMD EPYC).", "HSE06 single point without a core hole, in VASP, from a semilocal warm-up, 4 runs (190 atoms): 898 to 1,334 s each on 16 vCPUs (AMD EPYC).", "HSE06 single point with a core hole, in VASP, from a semilocal warm-up, 6 runs (190 atoms): 961 to 1,275 s each on 16 vCPUs (AMD EPYC, Intel Xeon).", "PBEsol single points without a core hole and with each, in VASP, from a semilocal warm-up, 4 runs (190 atoms): 207 to 413 s each on 16 vCPUs (AMD EPYC, Intel Xeon).", "PBEsol single point without a core hole, in VASP, from a semilocal warm-up (190 atoms): 137 s on 16 vCPUs (AMD EPYC)."]}